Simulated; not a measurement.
{"film": "RuAl", "face": "RuAl(110)", "precursor": "Ru(CO)5", "co_reactants": ["Al(CH3)3", "H2"], "about": "A calculated cycle of thermal atomic layer deposition (ALD), in growth on one face of the film itself, so it says nothing of nucleation on another material. Its values are calculated, and use a measurement only where they say so. The precursor and the process may never have been tried, and volatility wasn't calculated. * marks an adsorbed species, (g) a gas and (s) a solid. Formulas show which atoms are joined, and no multiple bonds.", "caveat": "In rev-vdW-DF2's tests of this slab with Cl, CO and an adatom, a finer k-mesh than the energies' moved an energy of adsorption by up to 0.007 eV (0.4%), a wider cell (where the site was the same) by 0.01 eV (0.6%), and more held layers by 0.05 eV (2.7%), where the percentages are of those energies' mean size. The clean slab has no moment in rev-vdW-DF2, but r²SCAN+rVV10 has a magnetic state that is 1 meV an atom lower, which isn't used.", "series": ["Thermal ALD on RuAl(110) with Al(CH3)3 and then H2, in which the metal's precursor changes", "Thermal ALD on RuAl(110) from Ru(CO)5, in which the co-reactant changes", "Thermal ALD from Ru(CO)5 and Al(CH3)3 and then H2, in which the film or its face changes"], "conditions": "Ru(CO)5 at 10 Pa for 2 s, then Al(CH3)3 at 100 Pa for 10 s, then H2 at 100 Pa for 10 s, each followed by 5 s in vacuum. Single Al(CH3)3 units are in equilibrium with larger molecules, which are taken to land as such units with no barrier.", "method": {"slab": "The slab was cut from the crystal at rev-vdW-DF2's lattice (a = 2.993 Å), and is 6.3 Å thick, with its lowest 50% of atoms held and Al and Ru outermost. In rev-vdW-DF2 its surface energy is 42% above that of the lowest face that was tried, (100), at chemical potentials midway between those of the film's equilibria with its two neighbouring solids.", "dft": "Plane-wave PAW DFT in our DFT code. Each adsorbed fragment and each step was calculated alone on a slab about 11 to 14 Å wide. Learned potentials proposed poses and paths, and rev-vdW-DF2 gave the structures and the adsorbates' harmonic vibrations. r²SCAN+rVV10, optB88-vdW and RPBE are single points on those. optB88-vdW is close kin to rev-vdW-DF2, so their agreement shows little. RPBE has no dispersion, and can leave a molecule unbound on those structures, which acts as a false barrier to its landing, so its kinetics means little for bulky precursors. r²SCAN+rVV10 would make this slab a magnet, so for states with a moment it ran without spin, and rev-vdW-DF2's change with spin was added. ", "network": "The steps were listed by rule: the loss of each ligand, the scissions of small fragments, chosen transfers of H and of ligands, and the ways to volatile products. A step outside that list may be faster. A metal complex or silane that any of our cycles doses is taken only in the pose in which it lands, even where a step makes it on the face. Some have a form that is lower by 0.2 to about 2 eV, so such a step can be far too slow. No step here joins C* to C2*, which can matter. The co-reactant by itself runs on all this cycle's steps, which depend on the precursor's ligands, so its own deposit, and whether growth counts as self-limited, can differ greatly between cycles on one face.", "rates": "Harmonic transition-state theory, on the adsorbates' own modes less a saddle's lowest, with those under 50 cm⁻¹ raised to that, and ideal gases with their full entropy. There's no tunnelling, and equivalent paths count once. Diffusion and a molecule's landing in its adsorbed state are assumed to have no barrier. An atom joins or leaves a solid, with no barrier, as a bare adatom. On a flat face a lone one usually lies well above the solid, so the last ligand may leave more easily at a real step or island. A metal atom can also do so with one of the face's O, as at a kink, and in a further run with one halogen. Either can give etching, which may or may not be real. Where DFT's layers of a compound film's own elements, or of Al or Zn, gather into islands, atoms also pass straight between those and the solids, which can speed etching as well as growth, though a step's values are a lone adatom's. Other atoms first have to leave theirs.", "simulation": "Our own mean-field rate equations, with 15 sites a nm² and nothing fitted to measurements, ran from the clean face for up to 100 cycles. Residues can go on building up for thousands, so even a growth that isn't marked as still changing may later fall, or stop. By-products never return, one with a metal, Si or B but no C or H leaves no faster than its vapour pressure in that functional allows (where it isn't also a reactant, and the calculated solids and 100 Pa of O2 can make it up; RPBE's is often many powers of ten above the others', and can give false etching), and the face keeps its structure. In a cycle, residues stay on top and block the face, and a solid that their chemical potentials favour is only noted. The precursor was also run by itself, on the steps that all its cycles on this face share, and once more with its metal's carbides, nitrides, oxides and phosphides free to grow and one atomic layer of the film within reach. Any carbon of its own can also become graphite, with no barrier, in a third such run, and in no other. In those three its own O, and its N except on a nitride, are crowded as its other fragments are. No other solid has a surface of its own, so the model can miss the growth of an oxide that ends a real window. The cycles ended sooner only where they repeated exactly, or were very slow to integrate. Any others are marked as still changing if their deposit varied by over 5% plus 0.005 atoms a nm² in the last 30, unless they swing. A swing's mean can depend on the time steps. The metal and each calculated compound of the film's two elements can grow, with no barrier to nucleation or to mixing, though a bare metal atom reaches a compound only through its pure solid, and one atomic layer of the earlier film can react in each cycle, or in the whole of a reactant's run by itself. Many windows rest on that depth. Bare foreign adatoms that are under 1e-20 a site name no solid, unless the face also holds islands of them, or bare carbon chains.", "crowding": "A fragment's binding weakens as in DFT's layers of it, or of one with the same two or more atoms other than H, and steeply beyond the densest, which a small cell can make too sharp for a large ligand. Any other, and NH3, is raised by the layer's spreading pressure times its van der Waals footprint, and if it's volatile by at most its binding. Any attraction in DFT's layers is left out, unless single atoms gather into islands. A gas with a calculated vapour pressure counts as volatile above 1e-4 Pa, a sharp switch that can itself start or stop the growth. Only this cycle's own layers lend their curves, so another cycle on this face may crowd the same fragment differently. A molecule that may lie on top of the layer takes almost no room, so one that evaporates slowly can pile up past a layer. A metal complex's saddle is raised as its reactants are, and any other by the mean of its two sides. There are no hydrogen bonds between unlike species, so NH3 and H2O are hindered too much. In 5678 of our rev-vdW-DF2 calculations of a fragment or a saddle in a layer of another, made after this rule was chosen, the mean rise was 0.52 eV, and 0.80 eV by this rule, whose mean error was 0.50 eV (77% of the rises' mean size). 40% of those layers were of O, CO, Cl or F, and 75% on pure metals. A full layer can jam, since a step's products need their whole size in it, which can give a false lack of growth. Growth can be very sensitive to those sizes: making one residue 7% smaller cut one cycle's a hundredfold, and giving fragments that differ only in H their own sizes, in place of one, moved some onsets by over 200 K, in several functionals alike. The model also assumes that H crowds only H, that bare metal atoms crowd only each other, that a co-reactant's own O, N, halogen, Si, B, Al or Zn species crowd only each other (but for O beside a halide or oxide precursor), and that all the rest crowd each other. In DFT's layers those groups do crowd each other. The assumption stands in for a real layer's defects and for reactions on top of it, so the groups' amounts can add up to more than a real face holds. One further run has a single group."}, "checks_against_measurements": ["This model missed our pass mark against published processes (70% of each outcome right, and temperatures within 50 K, better than guessing their median and 75% in order). So did an earlier version, whose cases guided its changes. It ran at its own doses, on flat faces, and is fitted to no case, but wasn't built blind to any. Growth counted, self-limited or not, at any temperature that the paper tried, unless one foreign solid stayed favoured. The figures are rev-vdW-DF2's. Its new cases are too few for a pass. Of 6 processes that grew the metal, it grew it in 3, but all of those are just old cases with one more dose. In 6 that grew an oxide or a nitride, it grew no metal, but nothing else either. For 7 precursors, its temperatures of decomposition were a mean 219 K from the published ones (42% of the absolute temperature; +162 K with its sign), or 120 K (23%; +40 K) if their carbon can become graphite, against 85 K for guessing their median. Many of the published ones are only upper bounds, and one is disputed. On the old cases, which are no test of the changes, it grew the metal in 19 of the 24 that did (RPBE in 4, and rev-vdW-DF2 in 2 if every adsorbate crowds every other), and wrongly in 3 of the 11 that didn't. It was off by 78 K (16%; +58 K) in 18 lowest reported temperatures of growth, against 47 K for guessing, and by 267 K (50%; +255 K) in 8 of decomposition, or 126 K (24%; +37 K) with graphite, against 86 K. Temperatures outside 50 to 650 °C count as those ends, and without graphite 9 of the 15 precursors didn't decompose below 650 °C. Most of the processes that grew the metal burn the ligands of Ru, Rh or Ir, and none confirms the model's growth from a chloride, or of a silicide or an aluminide.", "The model also missed our pass mark on published processes for Co, Cu, Ni, Pt, W and four nitrides, with no silicide or aluminide among them. They were listed beforehand, but the model was then changed after runs on closely related cycles, and a few weren't calculated. In rev-vdW-DF2 it grew the metal in 13 of 15 that did (7 if every adsorbate crowds every other, and 4 in RPBE), though two of those were only a Cu precursor's own decomposition. The count stayed at 13 until more of nitrogen's steps were added, which made it 14, but that came after these results had been seen, so the gain is no test. It grew the metal in just 2 of 12 more that had been set aside as poorer tests. It grew a conducting nitride in 2 of 10 that did, and only from 450 °C. Of 28 that gave an oxide, another nitride or nothing, it wrongly grew the conductor in 11 (4 with that crowding), and nothing in 14. With O₂ or O₃ as the only co-reactant, all 12 processes of Co, Cu, Ni and W really gave oxides, but it gave the metal in 7. It was off by a mean 122 K (23% of the absolute temperature; +89 K with its sign) in 11 lowest reported temperatures of growth, most of all on the nitrides, against 79 K for guessing their median. In 11 temperatures of decomposition, many only bounds and none on Cu or Ni, it was off by 264 K (51%; +264 K), or 135 K (26%; +84 K) with graphite, against 66 K. Those figures count as 650 °C the 2 that didn't grow below that, and the 7 that didn't decompose (1 with graphite).", "Against the tabulated enthalpies of 26 whole reactions of 12 precursors (halides, carbonyls and RuO₄), for each molecule of precursor, the mean absolute error was 1.57 eV (47% of the mean size) in rev-vdW-DF2, 1.59 (47%) in r²SCAN+rVV10, 1.94 (57%) in optB88-vdW and 1.76 (52%) in RPBE. Every one was too far uphill in every method, so the methods' spread doesn't show this error. VASP repeated three of them in all but RPBE, and was a further 0.05 to 0.36 eV uphill (2% to 13% of the error). In rev-vdW-DF2, 93 differences between them of over 0.3 eV (5.1 on average) were 15% off, and 95% had the right sign. So rev-vdW-DF2 missed our pass mark (0.5 eV and 15%). For 3 that burn two precursors' ligands, the mean absolute error was 5.53 eV (8.9% of the mean size) in rev-vdW-DF2, 4.46 (7.1%) in r²SCAN+rVV10, 5.67 (9.1%) in optB88-vdW and 4.88 (7.8%) in RPBE. So rev-vdW-DF2 missed our pass mark (the same).", "Against 15 barriers of small molecules on Ru, Rh, Ir and NiAl, derived from measurements (three are those of functionals that match molecular beams, one of them RPBE), the mean absolute error was 0.41 eV (46% of the mean size) in rev-vdW-DF2, 0.50 (55%) in r²SCAN+rVV10, 0.35 (39%) in optB88-vdW and 0.16 (18%) in RPBE. On average rev-vdW-DF2 put the 7 from the gas 0.56 eV (77%) too low, the 5 splittings on the surface 0.29 eV (31%) too low and the 3 recombinations 0.28 eV (22%) too high. In rev-vdW-DF2, 29 differences between them of over 0.2 eV (0.87 on average) were 58% off, and 86% had the right sign. So rev-vdW-DF2 missed our pass mark (0.2 eV and 25%, with differences under 50% off and 85% right in sign). RPBE met it. Trends between faces are barely tested. No measured case had a halogen, a precursor or a large ligand, or was on Mo or a silicide.", "Against 9 binding energies of H, O and small molecules on Ru, Rh and Ir, derived from measurements, the mean absolute error was 0.33 eV (29% of the mean size) in rev-vdW-DF2, 0.49 (43%) in r²SCAN+rVV10, 0.33 (29%) in optB88-vdW and 0.29 (25%) in RPBE. In rev-vdW-DF2, all of them were too strong. RPBE's error is mostly that of NH₃ and two alkanes, which it binds too weakly or not at all. In rev-vdW-DF2, 7 differences between them of over 0.2 eV (0.61 on average) were 25% off, and 100% had the right sign. So rev-vdW-DF2 missed our pass mark (0.2 eV and 25%, with differences under 50% off and 85% right in sign). Trends between faces are barely tested. No measured case had a halogen, a precursor or a large ligand, or was on Mo or a compound."], "this_network": {"fragments": 47, "steps": {"with a saddle": 63, "with no saddle on their lowest proposed path": 4, "with an estimated top": 2, "dropped, since a fragment of theirs falls apart by itself": 1}, "layers": 13}, "how_steps_are_given": "Each functional's list is the reaction energy and the barrier (electronic, in eV), and log10 of the rate constant per second at 200, 300 and 400 °C. All are for the bare face, and count from reactants that lie apart, so crowding changes them. A rate is the constant times each reactant's coverage, and a landing's is for one site at its dose's pressure. The bonds and the prefactor are rev-vdW-DF2's, and the prefactor goes with the electronic barrier at 300 °C. The lists of fastest steps rank only scissions, chosen transfers and desorption, and not additions or most other reverse steps, which may be faster.", "cycle": {"simulation": "rev-vdW-DF2's at 100 °C", "outcome": "unlimited growth, off the film's composition, with solid C favoured", "its last cycle's balance for each Ru atom, to two figures, without traces but with side reactions, which an endless supply of gas can make huge": "Ru(CO)5(g) + 0.65 Al(CH3)3(g) → 0.65 RuAl(s) + 0.35 Ru(s) + 0.92 C2H4(g) + 5 CO(g) + 0.92 H2(g) + 0.077 CH4(g)", "route": "One closed route along that cycle's net flows, for one unit of RuAl. Others run beside it, so its net reaction needn't be the balance. On balance this route takes up no H2.", "net": {"reaction": "Ru(CO)5(g) + Al(CH3)3(g) → RuAl(s) + 3/2 C2H4(g) + 5 CO(g) + 3/2 H2(g)", "electronic energy, and free energy at 200, 300 and 400 °C with each gas at 1 bar, in eV": {"rev-vdW-DF2": [3.68, -0.38, -1.13, -1.86], "r²SCAN+rVV10": [3.98, -0.09, -0.83, -1.57], "optB88-vdW": [3.68, -0.39, -1.13, -1.87], "RPBE": [3.44, -0.62, -1.37, -2.1]}, "agreement": "The functionals agree on the sign at 300 °C, where they differ by up to 0.54 eV, or 48% of its mean size.", "by_other_methods": {"about": "Enthalpy at 298 K, partly from measurement. The gases and the solid's free atoms are in each method, in Gaussians, with rev-vdW-DF2's vibrations. The atoms condense by their elements' measured enthalpies of sublimation (CRC Handbook, 2000), and a compound forms from its elements in rev-vdW-DF2. It has no spin–orbit coupling, whose lowering of a heavy atom would put deposition further downhill. No rate or simulation uses it. Against the tabulated enthalpies of 12 reductions of gaseous halides and oxides by H₂, the mean absolute error was 0.46 eV (20% of the mean size) in ωB97M-V, 0.55 (23%) in ωB97M(2) and 0.35 (15%) in CCSD(T). So ωB97M-V missed our pass mark (0.5 eV and 15%). On the 26 reactions by which the slabs' methods were checked, the mean absolute error was 0.72 eV (21% of the mean size) in ωB97M-V, 0.85 (25%) in ωB97M(2) and 0.32 (9.4%) in CCSD(T). On the 3 that burn ligands, the mean absolute error was 1.68 eV (2.7% of the mean size) in ωB97M-V, 1.68 (2.7%) in ωB97M(2) and 0.32 (2.1%) in CCSD(T) (on the 1 that gave a value). No scored case had Rh or Ir.", "enthalpy_at_25_°C_eV": {"CCSD(T)": 1.98, "ωB97M-V": 1.77, "ωB97M(2)": 2.62}}}, "doses": [{"dose": "Ru(CO)5", "sum": "Ru(CO)5(g) + 4 CO* → Ru(CO)4* + 5 CO(g)", "steps": [{"step": "Ru(CO)5(g) → Ru(CO)5*", "rev-vdW-DF2": [-4.25, 0.0, 3.7, 3.7, 3.6], "r²SCAN+rVV10": [-4.86, 0.0, 3.7, 3.7, 3.6], "optB88-vdW": [-4.01, 0.0, 3.7, 3.7, 3.6], "RPBE": [-2.15, 0.0, 3.7, 3.7, 3.6]}, {"step": "Ru(CO)5* → Ru(CO)4* + CO*", "note": "Its lowest proposed path had no saddle. Any further barrier is the height of a pose on that path over the lowest one.", "rev-vdW-DF2": [-1.87, 0.0, 13.0, 13.1, 13.1], "r²SCAN+rVV10": [-2.16, 0.0, 13.0, 13.1, 13.1], "optB88-vdW": [-1.79, 0.0, 13.0, 13.1, 13.1], "RPBE": [-1.7, 0.0, 13.0, 13.1, 13.1], "log10_prefactor": 13.1}, {"step": "CO* → CO(g)", "times": "5", "rev-vdW-DF2": [2.26, 2.26, -7.7, -3.7, -0.9], "r²SCAN+rVV10": [2.42, 2.42, -9.4, -5.1, -2.1], "optB88-vdW": [2.2, 2.2, -7.1, -3.2, -0.5], "RPBE": [1.9, 1.9, -3.9, -0.5, 1.8], "log10_prefactor": 16.2}]}, {"dose": "Al(CH3)3", "sum": "Ru(s) + Al(CH3)3(g) → RuAl(s) + 3/2 C2H2* + 6 H*", "steps": [{"step": "Al(CH3)3(g) → Al(CH3)3*", "rev-vdW-DF2": [-1.85, 0.0, 5.0, 4.9, 4.9], "r²SCAN+rVV10": [-2.16, 0.0, 5.0, 4.9, 4.9], "optB88-vdW": [-1.77, 0.0, 5.0, 4.9, 4.9], "RPBE": [-0.73, 0.0, 5.0, 4.9, 4.8]}, {"step": "Al(CH3)3* → Al(CH3)2* + CH3*", "note": "In DFT further bonds parted beyond its top.", "rev-vdW-DF2": [-0.37, 0.09, 11.5, 11.6, 11.7], "r²SCAN+rVV10": [-0.41, 0.11, 11.2, 11.4, 11.5], "optB88-vdW": [-0.26, 0.11, 11.2, 11.4, 11.5], "RPBE": [-0.27, 0.11, 11.2, 11.4, 11.5], "bonds_at_the_saddle": "Al–C 2.38 Å", "log10_prefactor": 12.4}, {"step": "Al(CH3)2* → Al(CH3)* + CH3*", "note": "Its lowest proposed path had no saddle. Any further barrier is the height of a pose on that path over the lowest one.", "rev-vdW-DF2": [-0.22, 0.0, 12.2, 12.2, 12.2], "r²SCAN+rVV10": [-0.26, 0.0, 12.2, 12.2, 12.2], "optB88-vdW": [-0.15, 0.0, 12.2, 12.2, 12.2], "RPBE": [-0.13, 0.0, 12.2, 12.2, 12.2], "log10_prefactor": 12.2}, {"step": "Al(CH3)* → Al* + CH3*", "rev-vdW-DF2": [0.32, 0.88, 2.7, 4.2, 5.3], "r²SCAN+rVV10": [0.33, 0.97, 1.7, 3.4, 4.7], "optB88-vdW": [0.43, 0.94, 2.0, 3.7, 4.9], "RPBE": [0.76, 1.21, -0.9, 1.3, 2.9], "bonds_at_the_saddle": "Al–C 2.45 Å", "log10_prefactor": 12.0}, {"step": "CH3* → CH2* + H*", "times": "3", "rev-vdW-DF2": [-0.27, 0.3, 10.8, 11.2, 11.5], "r²SCAN+rVV10": [-0.37, 0.31, 10.6, 11.1, 11.4], "optB88-vdW": [-0.24, 0.33, 10.4, 10.9, 11.2], "RPBE": [-0.24, 0.32, 10.6, 11.1, 11.4], "bonds_at_the_saddle": "C–H 1.59 Å", "log10_prefactor": 13.8}, {"step": "CH2* → CH* + H*", "times": "3", "rev-vdW-DF2": [-0.67, 0.2, 11.9, 12.1, 12.3], "r²SCAN+rVV10": [-0.82, 0.18, 12.1, 12.3, 12.4], "optB88-vdW": [-0.6, 0.26, 11.2, 11.5, 11.8], "RPBE": [-0.61, 0.24, 11.5, 11.7, 12.0], "bonds_at_the_saddle": "C–H 1.40 Å", "log10_prefactor": 13.9}, {"step": "Ru(s) + Al* → RuAl(s)", "reaction_energy_eV": {"rev-vdW-DF2": -0.38, "r²SCAN+rVV10": -0.54, "optB88-vdW": -0.37, "RPBE": -0.63}}, {"step": "2 CH* → C2H2*", "times": "3/2", "rev-vdW-DF2": [0.08, 1.38, -2.6, 0.0, 1.8], "r²SCAN+rVV10": [0.22, 1.51, -4.0, -1.2, 0.8], "optB88-vdW": [0.03, 1.34, -2.1, 0.4, 2.2], "RPBE": [0.1, 1.41, -2.9, -0.3, 1.6], "bonds_at_the_saddle": "C–C 2.08 Å", "log10_prefactor": 12.1}]}, {"dose": "H2", "sum": "Ru(CO)4* + 3/2 C2H2* + 6 H* → Ru(s) + 3/2 C2H4(g) + 3/2 H2(g) + 4 CO*", "steps": [{"step": "Ru(CO)4* → Ru(CO)3* + CO*, with no saddle by assumption", "note": "Many starts of Ru(CO)4* fell apart as they relaxed on the learned potential PET-MAD, so the simulation lets it split and rejoin with no saddle, beside any path that has one. DFT didn't test that.", "reaction_energy_eV": {"rev-vdW-DF2": 0.12, "r²SCAN+rVV10": 0.25, "optB88-vdW": 0.1, "RPBE": -0.12}}, {"step": "Ru(CO)3* → Ru(CO)2* + CO*", "rev-vdW-DF2": [-0.23, 0.09, 11.9, 12.0, 12.2], "r²SCAN+rVV10": [-0.16, 0.09, 11.8, 12.0, 12.1], "optB88-vdW": [-0.3, 0.06, 12.2, 12.3, 12.4], "RPBE": [-0.45, 0.07, 12.0, 12.1, 12.2], "bonds_at_the_saddle": "Ru–C 2.35 Å", "log10_prefactor": 12.8}, {"step": "Ru(CO)2* → Ru(CO)* + CO*", "rev-vdW-DF2": [0.37, 0.37, 9.3, 10.0, 10.5], "r²SCAN+rVV10": [0.47, 0.47, 8.8, 9.6, 10.2], "optB88-vdW": [0.3, 0.3, 10.0, 10.6, 11.0], "RPBE": [0.12, 0.19, 11.2, 11.6, 11.9], "bonds_at_the_saddle": "Ru–C 3.16 Å", "log10_prefactor": 13.3}, {"step": "Ru(CO)* → Ru* + CO*", "note": "Its lowest proposed path had no saddle. Any further barrier is the height of a pose on that path over the lowest one.", "rev-vdW-DF2": [-0.49, 0.0, 13.0, 13.1, 13.1], "r²SCAN+rVV10": [-0.41, 0.0, 13.0, 13.1, 13.1], "optB88-vdW": [-0.53, 0.0, 13.0, 13.1, 13.1], "RPBE": [-0.58, 0.0, 13.0, 13.1, 13.1], "log10_prefactor": 13.1}, {"step": "C2H2* + H* → CH2CH*", "times": "3/2", "rev-vdW-DF2": [0.78, 1.2, -0.5, 1.9, 3.5], "r²SCAN+rVV10": [0.97, 1.29, -1.4, 1.1, 2.9], "optB88-vdW": [0.71, 1.17, -0.2, 2.1, 3.7], "RPBE": [0.62, 1.13, 0.2, 2.5, 4.0], "bonds_at_the_saddle": "C–H 1.16 Å", "log10_prefactor": 12.4}, {"step": "CH2CH* + H* → C2H4*", "times": "3/2", "rev-vdW-DF2": [0.19, 0.45, 8.2, 9.1, 9.7], "r²SCAN+rVV10": [0.29, 0.55, 7.1, 8.2, 8.9], "optB88-vdW": [0.14, 0.45, 8.2, 9.1, 9.7], "RPBE": [0.13, 0.44, 8.3, 9.2, 9.8], "bonds_at_the_saddle": "C–H 1.58 Å", "log10_prefactor": 13.0}, {"step": "C2H4* → C2H4(g)", "times": "3/2", "rev-vdW-DF2": [1.37, 1.37, 2.3, 4.8, 6.5], "r²SCAN+rVV10": [1.56, 1.56, 0.3, 3.1, 5.1], "optB88-vdW": [1.26, 1.26, 3.5, 5.8, 7.3], "RPBE": [0.63, 0.63, 10.2, 11.3, 12.0], "log10_prefactor": 16.8}, {"step": "2 H* → H2*, with no saddle by assumption", "times": "3/2", "note": "Many starts of H2* fell apart as they relaxed on the learned potential PET-MAD, so the simulation lets it split and rejoin with no saddle, beside any path that has one. DFT didn't test that.", "reaction_energy_eV": {"rev-vdW-DF2": 0.52, "r²SCAN+rVV10": 0.66, "optB88-vdW": 0.5, "RPBE": 0.49}}, {"step": "H2* → H2(g)", "times": "3/2", "rev-vdW-DF2": [0.78, 0.78, 6.4, 7.8, 8.7], "r²SCAN+rVV10": [0.94, 0.94, 4.7, 6.4, 7.5], "optB88-vdW": [0.69, 0.69, 7.4, 8.6, 9.4], "RPBE": [0.56, 0.56, 8.7, 9.7, 10.4], "log10_prefactor": 14.7}, {"step": "Ru* → Ru(s)", "reaction_energy_eV": {"rev-vdW-DF2": -1.53, "r²SCAN+rVV10": -1.58, "optB88-vdW": -1.46, "RPBE": -1.42}}]}]}, "competing_reactions": {"fastest_steps_of_each_reactant_and_ligand": {"Ru(CO)5*": [{"step": "Ru(CO)5* → Ru(CO)4* + CO*", "values": "as above"}, {"step": "Ru(CO)5* → Ru(CO)3* + 2 CO*, with no saddle by assumption", "note": "Many starts of Ru(CO)5* fell apart as they relaxed on the learned potential PET-MAD, so the simulation lets it split and rejoin with no saddle, beside any path that has one. DFT didn't test that.", "reaction_energy_eV": {"rev-vdW-DF2": -1.75, "r²SCAN+rVV10": -1.91, "optB88-vdW": -1.69, "RPBE": -1.82}}, {"step": "Ru(CO)5* → Ru(CO)5(g)", "rev-vdW-DF2": [4.25, 4.25, -26.0, -18.1, -12.6], "r²SCAN+rVV10": [4.86, 4.86, -32.6, -23.5, -17.2], "optB88-vdW": [4.01, 4.01, -23.4, -16.0, -10.8], "RPBE": [2.15, 2.15, -3.7, 0.3, 3.1], "log10_prefactor": 19.2}], "Al(CH3)3*": [{"step": "Al(CH3)3* → Al(CH3)2* + CH3*", "values": "as above"}, {"step": "Al(CH3)3* → Al(CH3)3(g)", "rev-vdW-DF2": [1.85, 1.85, -0.7, 2.6, 4.9], "r²SCAN+rVV10": [2.16, 2.16, -4.0, -0.2, 2.5], "optB88-vdW": [1.77, 1.77, 0.2, 3.3, 5.5], "RPBE": [0.73, 0.73, 11.3, 12.5, 13.1], "log10_prefactor": 18.9}], "H2*": [{"step": "H2* → 2 H*", "rev-vdW-DF2": [-0.52, 0.02, 13.0, 13.1, 13.1], "r²SCAN+rVV10": [-0.66, 0.01, 13.0, 13.1, 13.1], "optB88-vdW": [-0.5, 0.03, 13.0, 13.1, 13.1], "RPBE": [-0.49, 0.02, 13.0, 13.1, 13.1], "bonds_at_the_saddle": "H–H 1.18 Å", "log10_prefactor": 13.2}, {"step": "H2* → H2(g)", "values": "as above"}], "CO*": [{"step": "CO* → C* + O*", "rev-vdW-DF2": [-0.01, 1.72, -5.9, -2.8, -0.6], "r²SCAN+rVV10": [-0.24, 1.76, -6.2, -3.1, -0.8], "optB88-vdW": [0.01, 1.74, -6.1, -3.0, -0.8], "RPBE": [0.45, 2.13, -10.2, -6.3, -3.6], "bonds_at_the_saddle": "C–O 1.71 Å", "log10_prefactor": 12.4}, {"step": "CO* → CO(g)", "values": "as above"}], "CH3*": [{"step": "CH3* → CH2* + H*", "values": "as above"}, {"step": "CH3* → CH3(g)", "rev-vdW-DF2": [2.2, 2.2, -6.2, -2.2, 0.5], "r²SCAN+rVV10": [2.17, 2.17, -5.8, -1.9, 0.8], "optB88-vdW": [2.08, 2.08, -4.8, -1.1, 1.5], "RPBE": [1.58, 1.58, 0.4, 3.2, 5.2], "log10_prefactor": 17.1}]}, "the_precursor_alone": {"about": "One dose and purge of the precursor on the clean face at 400 °C, in rev-vdW-DF2's simulation.", "gases_given_off_less_taken_up_per_nm2": {"CO(g)": 650000, "Ru(CO)5(g)": -130000, "CO2(g)": 0.083}, "left_on_each_nm2": {"C*": 1.7, "O*": 1.6, "CO*": 1.4, "Al*": 0.14}, "one_of_its_routes": "Ru(CO)5(g) → Ru(s) + 5 CO(g)", "steps": [{"step": "Ru(CO)5(g) → Ru(CO)5*", "values": "as above"}, {"step": "Ru(CO)5* → Ru(CO)3* + 2 CO*, with no saddle by assumption", "values": "as above"}, {"step": "Ru(CO)3* → Ru(CO)2* + CO*", "values": "as above"}, {"step": "Ru(CO)2* → Ru(CO)* + CO*", "values": "as above"}, {"step": "Ru(CO)* → Ru* + CO*", "values": "as above"}, {"step": "CO* → CO(g)", "times": "5", "values": "as above"}, {"step": "Ru* → Ru(s)", "values": "as above"}]}, "by_thermodynamics": {"about": "Each reactant's most favourable overall reaction by itself or with the film, whatever its rate, among the calculated solids and this network's gases, by rev-vdW-DF2's free energy at 300 °C.", "Ru(CO)5": {"reaction": "10/3 RuAl(s) + Ru(CO)5(g) → 5/3 Al2O3(s) + 13/3 Ru(s) + 5 C(s)", "electronic energy, and free energy at 200, 300 and 400 °C with each gas at 1 bar, in eV": {"rev-vdW-DF2": [-15.84, -13.68, -13.25, -12.81], "r²SCAN+rVV10": [-16.92, -14.76, -14.33, -13.89], "optB88-vdW": [-16.55, -14.39, -13.96, -13.52], "RPBE": [-11.03, -8.86, -8.43, -8.0]}, "agreement": "The functionals agree on the sign at 300 °C, where they differ by up to 5.90 eV, or 47% of its mean size."}, "Al(CH3)3": {"reaction": "2 RuAl(s) + Al(CH3)3(g) → Ru2Al3(s) + 3/4 C(s) + 9/4 CH4(g)", "electronic energy, and free energy at 200, 300 and 400 °C with each gas at 1 bar, in eV": {"rev-vdW-DF2": [-2.11, -2.4, -2.47, -2.52], "r²SCAN+rVV10": [-2.29, -2.58, -2.64, -2.7], "optB88-vdW": [-1.95, -2.24, -2.3, -2.36], "RPBE": [-1.98, -2.27, -2.34, -2.4]}, "agreement": "The functionals agree on the sign at 300 °C, where they differ by up to 0.34 eV, or 14% of its mean size."}, "H2": "none"}, "decomposition_in_the_gas": {"method": "Single points in Gaussian bases in our DFT code, on PBE0-D3(BJ) structures, for the single steps that a search with the learned potential OrbMol-v2 found likeliest. Saddles have transition-state theory's rates, and bonds that break without one a ceiling, from rejoining at every collision. The rates are for 10 Pa of the vapour in 100 Pa of N2, and are forward ones alone, so less is lost where the products rejoin. Surfaces, chains and routes of several steps aren't counted, and can be far faster. Against 5 measured rates of silanes' and aluminium alkyls' eliminations at high pressure, the rates were off by a mean factor of 18.1 in ωB97M-V, 19.8 in PBE0-D3(BJ) and 86.0 in r²SCAN-D4. As free-energy barriers, in ωB97M-V, 8 differences between them of over 0.2 eV (0.68 on average) were 29% off, and 100% had the right sign. So ωB97M-V missed our pass mark (tenfold, with differences under 50% off and 85% right in sign). No transition metal's rate was checked, nor the slowing at low pressure. These rates aren't in the simulation.", "Ru(CO)5": {"fastest_at_400_°C": "Ru(CO)5 → Ru(CO)4 + CO", "log10 of a ceiling on the calculated channels' forward rate per second at 200, 300 and 400 °C": {"ωB97M-V": [3.6, 5.0, 5.8], "PBE0-D3(BJ)": [2.6, 4.4, 5.4], "r²SCAN-D4": [2.2, 4.2, 5.2], "ωB97M(2)": [2.8, 4.5, 5.4], "CCSD(T)": [3.7, 5.1, 5.8]}}, "Al(CH3)3": {"fastest_at_400_°C": "Al(CH3)3 → Al(CH3)2 + CH3", "log10 of a ceiling on the calculated channels' forward rate per second at 200, 300 and 400 °C": {"ωB97M-V": [-21.6, -14.8, -9.9], "PBE0-D3(BJ)": [-18.9, -12.6, -8.1], "r²SCAN-D4": [-17.6, -11.4, -7.1], "ωB97M(2)": [-21.1, -14.3, -9.6], "CCSD(T)": [-20.3, -13.7, -9.0]}}, "H2": {"fastest_at_400_°C": "H2 → 2 H", "log10 of a ceiling on the calculated channels' forward rate per second at 200, 300 and 400 °C": {"ωB97M-V": [-39.8, -31.6, -25.8], "PBE0-D3(BJ)": [-38.0, -30.1, -24.5], "r²SCAN-D4": [-39.4, -31.3, -25.6], "ωB97M(2)": [-39.8, -31.6, -25.8], "CCSD(T)": [-40.2, -31.9, -26.1]}}}}, "simulated_growth": {"about": "Simulated every 25 °C. Growth is the metal's atoms a nm² in the last cycle, and counts from 0.15. It's unlimited, as in chemical vapour deposition, if it's over 30 or if a dose of the precursor by itself still deposits over a quarter as much after 200 to 1,900 s of it, on the shared steps, which lack any traps or routes that this cycle's add. That deposit may then still be changing, by tenfold or more. What one reactant deposits otherwise is named at about that share, and etching is a net loss of the metal. Such rates assume an endless supply of gas. Self-limited growth needn't be saturated, since the cycle may clear the residues that stop a reactant by itself. A window is where growth is self-limited, the metal's share of the deposit is within 9 at.% of the film's, the precursor doesn't go on depositing with its residues, and no foreign solid is named. One is named only if it's favoured at the end of every dose (in unlimited growth, of the precursor's), among the elements and the incomplete set of compounds, nearly all binary, that were calculated. The face also has to hold over one atom a nm² of each of its foreign elements, even if only in whole ligands, so a solid may be favoured within a window too. Of several, the one that gains most for each of its atoms is named, though another may be more stable. All four functionals put every checked deposition from a halide, a carbonyl or RuO4 too far uphill, by about half of its enthalpy's mean size, so a lack of growth, or etching, may be false even where they agree.", "doubt": "Any metal from the precursor by itself grows at this compound face's rates, though it would soon cover the face, so such growth may be false. The precursor's carbon has no sink in the model's main runs, so any that stays shuts the face, and limits the growth by assumption. A lack of deposition by the precursor alone, or a window's upper end, is therefore no sign that it's stable. In the other limit, if its carbon can also become graphite with no barrier, which may be too easy, the precursor alone first goes on depositing at 125 °C in rev-vdW-DF2. Only bare C atoms and chains become graphite, so any other fragments can jam the face, and delay that by over 100 K.", "rev-vdW-DF2": {"outcomes": {"50 to 75 °C": "no growth of RuAl, with solid Al2O3 favoured", "100 °C": "unlimited growth, off the film's composition, with solid C favoured", "125 to 225 °C": "unlimited growth, with solid C favoured", "250 to 350 °C": "unlimited growth, off the film's composition, with solid C favoured", "375 to 425 °C": "unlimited growth, with solid C favoured", "450 to 650 °C": "unlimited growth, off the film's composition, with solid C favoured"}, "°C": [100, 150, 200, 250, 300, 350, 400], "Ru in a cycle": [0.24, 2.7, 50, 1100, 15000, 120000, 130000], "Al in a cycle": [0.15, 3.4, 53, 770, 7000, 43000, 140000], "Ru from the precursor alone, with no sink for its carbon": [0.12, 3.1, 54, 1200, 15000, 110000, 130000], "Ru from the precursor alone, if its residues can form solids, and its carbon graphite, with no barrier": [0.12, 3.1, 54, 1200, 15000, 120000, 130000], "atoms from Al(CH3)3 alone, in one dose after a long exposure of the clean face": [0, 0, 0.028, 0.054, 0.55, 4.3, 24], "C left in broken ligands by its first dose": [0, 0, 0, 0, 0.007, 0.2, 1.7], "at_75_°C_where_the_cycles_give_no_growth": {"left_on_each_nm2": {"H*": 7.9, "AlH2(CH3)*": 7.3, "C2H2*": 2.3, "Ru(CO)4*": 1.5}, "most_limiting_step": "The face is still slowly filling with O, of which the doses remove less than they bring."}}, "r²SCAN+rVV10": {"outcomes": {"50 to 125 °C": "no growth of RuAl, with solid Al2O3 favoured", "150 °C": "self-limited growth, off the film's composition, with solid Al2O3 favoured", "175 °C": "unlimited growth, with solid C favoured", "200 °C": "unlimited growth, off the film's composition, with solid C favoured", "225 to 325 °C": "unlimited growth, with solid C favoured", "350 to 425 °C": "unlimited growth, off the film's composition, with solid C favoured", "450 to 475 °C": "unlimited growth, with solid C favoured", "500 to 650 °C": "unlimited growth, off the film's composition, with solid C favoured"}, "°C": [100, 150, 200, 250, 300, 350, 400], "Ru in a cycle": [0, 1.3, 3.3, 35, 560, 6400, 50000], "Al in a cycle": [0, 0.36, 5.0, 44, 550, 4400, 26000], "Ru from the precursor alone, with no sink for its carbon": [0, 0.28, 2.7, 35, 580, 6400, 47000], "Ru from the precursor alone, if its residues can form solids, and its carbon graphite, with no barrier": [0, 0.28, 2.7, 35, 580, 6600, 51000], "atoms from Al(CH3)3 alone, in one dose after a long exposure of the clean face": [0, 0.021, 0, 0.023, 0.14, 1.2, 7.5], "earlier_cycles_that_did_grow_where_the_last_doesn't,_if_ten_or_more": {"125 °C": 10}, "C left in broken ligands by its first dose": [0, 0, 0, 0, 0, 0.051, 0.74], "at_125_°C_where_the_cycles_give_no_growth": {"left_on_each_nm2": {"H*": 7.9, "AlH2(CH3)*": 7.6, "Ru(CO)4*": 2.2, "AlH(CH3)*": 0.32}, "most_limiting_step": "CO* → CO(g), in the dose and purge of Ru(CO)5. Its barrier on the bare face is 2.42 eV. Made ten times faster both ways, it raises the growth a few cycles later from 0.09 to 0.29, the most of 16 tried that pile up no residue. Over the last 20 of 200 more cycles the mean growth is 0.29 with that haste, and 0.09 without."}}, "optB88-vdW": {"outcomes": {"50 to 75 °C": "no growth of RuAl, with solid Al2O3 favoured", "100 °C": "unlimited growth, off the film's composition, with solid C favoured", "125 to 150 °C": "unlimited growth, with solid C favoured", "175 to 350 °C": "unlimited growth, off the film's composition, with solid C favoured", "375 to 450 °C": "unlimited growth, with solid C favoured", "475 to 650 °C": "unlimited growth, off the film's composition, with solid C favoured"}, "°C": [100, 150, 200, 250, 300, 350, 400], "Ru in a cycle": [0.6, 9.5, 310, 6300, 62000, 140000, 130000], "Al in a cycle": [0.39, 7.9, 110, 1400, 11000, 64000, 140000], "Ru from the precursor alone, with no sink for its carbon": [0.46, 12, 360, 6400, 62000, 140000, 130000], "Ru from the precursor alone, if its residues can form solids, and its carbon graphite, with no barrier": [0.46, 12, 360, 6400, 62000, 140000, 130000], "atoms from Al(CH3)3 alone, in one dose after a long exposure of the clean face": [0.0091, 0, 0.0074, 0.017, 0.1, 0.88, 5.4], "C left in broken ligands by its first dose": [0, 0, 0, 0, 0.0061, 0.26, 1.1], "at_75_°C_where_the_cycles_give_no_growth": {"left_on_each_nm2": {"H*": 7.8, "AlH2(CH3)*": 6.5, "C2H2*": 2.7, "Ru(CO)4*": 1.4}, "most_limiting_step": "CO* → CO(g), in the dose and purge of Ru(CO)5. Its barrier on the bare face is 2.20 eV. Made ten times faster both ways, it raises the growth a few cycles later from 0.11 to 0.39, the most of 16 tried that pile up no residue. Over the last 20 of 200 more cycles the mean growth is 0.4 with that haste, and 0.13 without."}}, "RPBE": {"outcomes": {"50 to 650 °C": "unlimited growth, off the film's composition, with solid C favoured"}, "°C": [100, 150, 200, 250, 300, 350, 400], "Ru in a cycle": [24, 190, 130, 360, 5800, 32000, 74000], "Al in a cycle": [0.0054, 0.45, 1.5, 4.8, 22, 68, 240], "Ru from the precursor alone, with no sink for its carbon": [24, 370, 1800, 8000, 30000, 95000, 130000], "Ru from the precursor alone, if its residues can form solids, and its carbon graphite, with no barrier": [24, 370, 1800, 8000, 30000, 95000, 130000], "atoms from Al(CH3)3 alone, in one dose after a long exposure of the clean face": [0, 0, 0, 0, 0.025, 0.081, 0.46], "C left in broken ligands by its first dose": [0, 0, 0, 0, 0, 0, 0]}, "rev-vdW-DF2, if every adsorbate crowds every other": {"50 to 75 °C": "no growth of RuAl, with solid Al2O3 favoured", "100 to 650 °C": "unlimited growth, off the film's composition, with solid C favoured"}}, "one_simulated_cycle": {"about": "Cycle 100 of rev-vdW-DF2's simulation at 100 °C, on each nm². Only the largest amounts are given.", "doses": [{"dose": "Ru(CO)5", "gases_given_off_less_taken_up": {"CO(g)": 1.1, "Ru(CO)5(g)": -0.27, "H2(g)": 0.26, "C2H4(g)": 0.012}, "left_after_its_purge": {"H*": 7.9, "AlH2(CH3)*": 6.0, "C2H2*": 2.3, "AlH(CH3)*": 1.7, "Ru(CO)4*": 1.5, "Al(CH3)*": 0.17}, "change_in_solids": {"Ru(s)": 0.043}}, {"dose": "Al(CH3)3", "gases_given_off_less_taken_up": {"H2(g)": 0.47, "Al(CH3)3(g)": -0.15, "CO(g)": 0.1, "Ru(CO)5(g)": 0.031, "C2H4(g)": 0.016}, "left_after_its_purge": {"H*": 7.9, "AlH2(CH3)*": 6.0, "C2H2*": 2.5, "AlH(CH3)*": 1.7, "Ru(CO)4*": 1.5, "Al(CH3)*": 0.18}, "change_in_solids": {"RuAl(s)": 0.15, "Ru(s)": -0.1}}, {"dose": "H2", "gases_given_off_less_taken_up": {"H2(g)": -0.51, "C2H4(g)": 0.19, "CO(g)": 0.017, "CH4(g)": 0.017}, "left_after_its_purge": {"H*": 7.9, "AlH2(CH3)*": 6.5, "C2H2*": 2.3, "Ru(CO)4*": 1.4, "AlH(CH3)*": 1.3, "CO*": 0.54}, "change_in_solids": {"Ru(s)": 0.14}}]}, "simulated_window_up_to_400_°C": {"rev-vdW-DF2": "none", "r²SCAN+rVV10": "none", "optB88-vdW": "none", "RPBE": "none", "agreement": "No functional has one.", "rev-vdW-DF2, if every adsorbate crowds every other": "none", "self-limited growth, without the window's other conditions": {"rev-vdW-DF2": "none", "r²SCAN+rVV10": "150 °C", "optB88-vdW": "none", "RPBE": "none"}}}